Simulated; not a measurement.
{"formula": "AgCr3O9", "space_group": "C222_1", "property": "orbital make-up of the electronic states", "method": {"name": "r²SCAN+U (U = 1 eV on Cr), with Löwdin's projections of the states", "program": "our DFT code", "known_error": "In our tests on eleven compounds of Cr to Ni, VASP's U, which acts on other orbitals than our DFT code's, gave the d states 1 to 9 points more of the valence edge, in one made the lowest empty state another band's, and moved the d states' centre up by up to 0.4 eV and the anion's p down by up to 0.6 in the five where those were compared, while another choice of orbitals often changes a share by 10 to 60% of itself."}, "notes": ["Our DFT code projects the states on free atoms' orbitals, made orthogonal by Löwdin's method, and our own script averages over energy, so counts and shares are approximate.", "A shell's centre is the mean energy of the middle 80% of its filled states, over all its element's atoms, and its marks are the means around their 10% and 90% points. Its count includes its share of the bonds, so a formally empty shell has one too.", "What a shell has below the lowest energy that is counted, as in the 2s bands of N, O and F, is left out, so its count can be short.", "Energies are from the Fermi level, and states are counted down to −12 eV. A shell may have gaps between its marks, so its centre is a mean and needn't be a level. Weight in a distant band can pull a mark far out, and the centre too.", "The U lowers the filled states of the shell that it acts on and raises the empty ones, so these figures depend on its size.", "Densities of states are of both spins, and are converged to about 5%, except beside narrow peaks and in dips. Those at the Fermi level are averaged over about 0.1 eV, so beside a steep edge they take in its tail.", "The rest of the states lies in shells that aren't named, such as most elements' outer s, or in no orbital, as between the atoms. Most metals' empty p shells aren't projected on, so their neighbours' counts and shares take in part of that weight.", "The remaining notes are on the crystal's structure and ground state.", "r²SCAN+U can choose the wrong magnetic order, or give one to a crystal that really has none."], "caution": "The crystal's structure or ground state is in some doubt; see the notes after the results.", "structure": {"cell": {"a": 9.786, "b": 10.637, "c": 7.561}, "sites": [["Ag", "4a", 0.176, 0, 0], ["Cr", "4a", 0.7031, 0, 0], ["Cr", "8c", 0.0254, 0.293, 0.4654], ["O", "4b", 0, 0.346, 0.25], ["O", "8c", 0.006, 0.1462, 0.0199], ["O", "8c", 0.1016, 0.379, 0.9199], ["O", "8c", 0.1746, 0.3354, 0.5319], ["O", "8c", 0.2066, 0.0413, 0.6636]], "relaxed_in": "r²SCAN+U (U = 1 eV on Cr)", "starting_structure": "a calculated one from the Alexandria database"}, "values": {"filled_shells": {"Ag 4d": {"electrons_per_atom": 9.7, "centre_eV": -2.44, "lower_mark_eV": -4.6, "upper_mark_eV": -1.3}, "Cr 3d": {"electrons_per_atom": 3.9, "centre_eV": -5.24, "lower_mark_eV": -6.5, "upper_mark_eV": -2.2}, "O 2p": {"electrons_per_atom": 4.6, "centre_eV": -4.2, "lower_mark_eV": -6.2, "upper_mark_eV": -2.2}}, "states_at_the_fermi_level_per_eV_per_atom": 0.19, "mean_states_per_eV_per_atom_in_ranges_from_the_fermi_level": {"−1.5 to 0 eV": 0.16, "−0.3 to 0 eV": 0.21, "0 to 0.3 eV": 0.2, "0 to 1.5 eV": 0.39}, "shares_at_the_fermi_level_percent": {"Cr 3d": 51, "O 2p": 38, "Ag 4d": 5, "the rest": 6}, "states_at_the_fermi_level_per_eV_per_atom_of_its_element": {"Ag 4d": 0.11, "Cr 3d": 0.42, "O 2p": 0.1}}, "ground_state": {"method": "r²SCAN+U", "program": "our DFT code", "energy_above_hull_meV_per_atom": 112, "magnetic_order": "ferromagnetic"}, "notes_on_the_results": {"notes": ["Within 1.5 eV of the Fermi level the density of states, per eV and atom and averaged over about 0.1 eV, is highest (1.18) at +1.20 eV. It stays above half of that from +1.07 to +1.33 eV. Unaveraged, it is under 0.002, as in a gap or a very light band, from about −0.89 to −0.39 eV.", "The remaining notes are on the crystal's structure and ground state.", "The electrons with a U may settle in several states, and this is the lowest that a search found in this cell.", "The crystal comes out as a metal with its U, which suits insulators: a U favours moments, and an order of charges or orbitals that would open a gap can be missed."]}, "run_times": {"this_property": ["Our DFT code, r²SCAN+U single point with density of states (26 atoms, 5×5×5 k-mesh, 9×9×9 k-mesh for the density of states, spin-polarised): 3.8 min on 16 vCPUs (AMD EPYC)."]}}